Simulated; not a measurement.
{"formula": "Ti2Nb5", "space_group": "I4/mmm", "property": "electric field gradients and quadrupole couplings", "method": {"name": "r²SCAN", "program": "dft", "known_error": "In our tests on 74 crystals, none a known magnet or with a U, 83 quadrupole couplings lay typically 10% from the measured ones, but small ones can be far off, and in four salts with nearly degenerate d orbitals Fe's Mössbauer splittings were mostly 1.6 to 3 times too large."}, "notes": ["The gradients are for atoms at rest. Vzz is the tensor's principal value of largest size. A coupling is the size of eQVzz/h, for the isotope's tabulated quadrupole moment Q (Stone, IAEA, INDC(NDS)-0833, 2021). A site's number counts its element's sites in the structure's order.", "The gradients are those of the magnetic state, whose order, uneven filling of the orbitals or slight distortion can give a site a gradient or an asymmetry that the structure's symmetry forbids. Where it makes a site's atoms differ, the largest is given. An NQR line leaves out the hyperfine field of that order, which would split it.", "The remaining notes are on the crystal's structure and ground state.", "r²SCAN can give a metal moments that are too large, or that the real one lacks, and can choose the wrong order."], "caution": "Some of these results are doubtful; see the notes after them.", "values": {"sites": {"Ti": {"Vzz_1e21_V_per_m2": -0.16, "asymmetry": 0.22, "isotope": "49Ti", "quadrupole_coupling_size_MHz": 0.982, "highest_NQR_line_MHz": 0.209}, "Nb1": {"Vzz_1e21_V_per_m2": 1.29, "asymmetry": 0.09, "Vzz_axis": "at right angles to c", "isotope": "93Nb", "quadrupole_coupling_size_MHz": 9.97, "highest_NQR_line_MHz": 1.66}, "Nb2": {"Vzz_1e21_V_per_m2": -2.1, "asymmetry": 0.41, "Vzz_axis": "at right angles to c", "isotope": "93Nb", "quadrupole_coupling_size_MHz": 16.2, "highest_NQR_line_MHz": 2.67}, "Nb3": {"Vzz_1e21_V_per_m2": 1.52, "asymmetry": 0.12, "Vzz_axis": "at right angles to c", "isotope": "93Nb", "quadrupole_coupling_size_MHz": 11.7, "highest_NQR_line_MHz": 1.95}}}, "structure": {"cell": {"a": 3.3, "c": 22.97}, "sites": [["Ti", "4e", 0, 0, 0.287], ["Nb", "2a", 0, 0, 0], ["Nb", "4e", 0, 0, 0.1425], ["Nb", "4e", 0, 0, 0.4275]], "relaxed_in": "r²SCAN", "starting_structure": "a calculated one from the Alexandria database"}, "ground_state": {"method": "r²SCAN", "program": "dft", "energy_above_hull_meV_per_atom": 29, "magnetic_order": "antiferromagnetic"}, "notes_on_the_results": {"notes": ["At Nb1, a coarser mesh of k-points changes the gradient by 9%.", "By Löwdin's projections, Nb1's d orbitals hold 4.34 electrons, and dxy + dx²−y² − (dxz + dyz)/2 − dz² is −0.02, with z along the axis of Vzz; Nb2's d orbitals hold 4.48 electrons, and dxy + dx²−y² − (dxz + dyz)/2 − dz² is +0.03, with z along the axis of Vzz; Nb3's d orbitals hold 4.38 electrons, and dxy + dx²−y² − (dxz + dyz)/2 − dz² is −0.05, with z along the axis of Vzz. These counts move charge from anions to cations, so they compare only between sites with like neighbours, and to about 0.03 electron. A positive imbalance makes Vzz more positive, but uneven p orbitals, which aren't counted, often outweigh it.", "At Ti, a coarser mesh of k-points may change the gradient by up to a quarter, or by 0.04 × 10²¹ V/m² where it is small.", "The remaining notes are on the crystal's structure and ground state.", "In its magnetic order, a distortion strains the crystal by up to 1.3%, which is averaged out in the structure that is given."]}, "run_times": {"this_property": ["r²SCAN single point with electric field gradients, 2 runs (14 atoms, spin-polarised): 41 s (432 k-points) and 62 s (800 k-points) on 16 vCPUs (AMD EPYC).", "r²SCAN single point (14 atoms, 512 k-points, spin-polarised): 66 s on 16 vCPUs (AMD EPYC).", "Together these used 45 vCPU-minutes."]}}